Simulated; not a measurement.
{"formula": "BaMgTe2O7", "space_group": "Ama2", "property": "surface energy and band edges", "of": {"face": "(0 3 1)", "terminations": ["Mg (out of MgO2), with 2 O at 0.26 Å beneath it as cut", "2 O (out of MgO2), with Te at 0.56 Å beneath it as cut"]}, "method": {"name": "r²SCAN on a slab", "program": "dft"}, "notes": ["The cut shares one plane's atoms unevenly between the two sides, and a face that ends in a whole plane can have very different values.", "The cut breaks 10.7 Ba–O (2.80 to 3.00 Å), 2.7 Mg–O (2.05 Å) and 2.7 Te–O (1.97 to 2.32 Å) bonds per nm², besides 2.7 Ba–O (3.60 Å) contacts, for the two new faces together.", "The slab's two sides differ, so its energy and stress are their means, and any pair of numbers is in the order of the terminations.", "The slab is bare and stoichiometric. A learned potential (PET-OMat) chose its cut.", "The values leave out spin–orbit coupling.", "The remaining notes are on the crystal's structure and ground state.", "The gap in r²SCAN is typically 20 to 30% too narrow, by our tests."], "caution": "Some of these results are doubtful; see the notes after them.", "structure": {"cell": {"a": 5.579, "b": 15.279, "c": 7.324}, "sites": [["Ba", "4b", 0.25, 0.2088, 0], ["Mg", "4b", 0.25, 0.1175, 0.4856], ["Te", "4b", 0.25, 0.4221, 0.7383], ["Te", "4b", 0.25, 0.4263, 0.2553], ["O", "4a", 0, 0, 0.125], ["O", "4b", 0.25, 0.364, 0.4975], ["O", "4b", 0.25, 0.4857, 0.9641], ["O", "8c", 0.0057, 0.1439, 0.6879], ["O", "8c", 0.0061, 0.3444, 0.8089]], "relaxed_in": "r²SCAN", "starting_structure": "a measured one from the Crystallography Open Database", "slab": {"atoms": 110, "thickness_A": 20.9, "surface_cell": {"a": 5.58, "b": 13.38, "gamma": 90.0}}}, "values": {"mean_surface_energy_J_per_m2": null, "ionisation_energy_eV": null, "electron_affinity_eV": null}, "ground_state": {"method": "r²SCAN", "program": "dft", "energy_above_hull_meV_per_atom": 0, "magnetic_order": "none"}, "notes_on_the_results": {"notes": ["As cut, the slab has an electric field inside, from a polar cut or from charge that passes between its sides, and it wasn't relaxed. Another termination of this face needn't have one. Such a field tilts a slab's levels, and makes its energy depend on its thickness. So its figures are unreliable, and none is given as a value."], "on_the_method": {"known_error": "None applies, since it gives no value."}}, "run_times": {"this_property": ["The learned potential PET-OMat, first guess at the structure, which DFT may not use (22 atoms): 9 s on 4 vCPUs (Intel Xeon).", "The learned potential PET-OMat, screening and relaxations of candidate slabs, 4 runs (at most 128 atoms): from 2.1 min (1 face) to 5.4 min (13 faces) on 16 vCPUs, summing to 14 min.", "r²SCAN relaxation in a fixed cell, 2 runs (9 k-points, cell with vacuum): 26 s (44 atoms, 6 steps) and 28 s (66 atoms, 2 steps) on 16 vCPUs (AMD EPYC).", "r²SCAN single point, 6 runs: from 31 s (22 atoms, 48 k-points) to 66 s (44 atoms, 12 k-points, cell with vacuum) on 4 vCPUs (AMD EPYC), summing to 4.2 min.", "r²SCAN single point, 13 runs: from 36 s (66 atoms, 12 k-points, cell with vacuum) to 7.7 min (110 atoms, 50 k-points, cell with vacuum) on 16 vCPUs (AMD EPYC), summing to 39 min.", "r²SCAN single point with band energies (66 atoms, 12 k-points, bands at 22 k-points, cell with vacuum): 95 s on 16 vCPUs (AMD EPYC).", "r²SCAN single point with band energies, 2 runs (22 atoms, bands at 1 k-point): 21 s (36 k-points) and 29 s (32 k-points) on 4 vCPUs (AMD EPYC).", "HSE06 single point with band energies (22 atoms, 36 k-points, bands at 1 k-point): 47 s on 16 vCPUs (AMD EPYC).", "HSE06 single point (44 atoms, 6 k-points, cell with vacuum): 11 min on 16 vCPUs (AMD EPYC).", "Together these used 18 vCPU-hours.", "These runs were for 6 cuts of its faces together."]}}